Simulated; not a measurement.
{"material": "amorphous Nb₄₈Hf₃₀Ta₁₄Ti₈ oxide", "nominal_atomic_percent": {"Hf": 9.06, "Nb": 14.5, "O": 69.79, "Ta": 4.23, "Ti": 2.42}, "how_its_cells_were_made": "The learned potential PET-MAD-S 1.6 cooled 6 melts of about 98 atoms (starting temperature 4000 to 4500 K) at 88 to 99 K/ps, with its pressure corrected to DFT's, to 45% of their starting temperature, and then to 300 K in a few ps. VASP, in r²SCAN+rVV10 without spin, then relaxed each glass's atoms and volume at 0 K. Springs kept the hot anions from pairing. So fast a quench leaves more disorder than a real glass has, and the composition may really crystallise or unmix.", "cell": "Number 6 of 6. One cell's values scatter about the glass's.", "atoms_in_the_cell": {"Hf": 9, "Nb": 14, "O": 67, "Ta": 4, "Ti": 2}, "structure": {"method": "A learned potential's quench, last relaxed in r²SCAN+rVV10 by our DFT code.", "cubic_cell_side_angstrom": 10.918, "positions_angstrom": {"Hf": [[1.83, 1.84, 7.23], [1.0, 8.13, 4.73], [8.07, 7.31, 8.16], [10.02, 3.82, 0.67], [0.92, 0.42, 4.52], [4.31, 2.88, 9.21], [5.69, 1.3, 3.14], [8.97, 2.92, 4.24], [0.53, 9.68, 8.04]], "Nb": [[2.01, 6.1, 6.53], [2.95, 0.11, 9.71], [3.38, 3.51, 4.47], [8.0, 1.33, 0.28], [2.59, 2.92, 1.46], [7.89, 6.73, 1.38], [5.83, 8.7, 10.32], [0.07, 0.27, 0.77], [6.51, 2.42, 6.15], [6.56, 8.59, 5.26], [5.97, 3.89, 0.68], [10.18, 7.87, 10.52], [9.55, 9.32, 3.12], [1.05, 4.74, 9.38]], "O": [[3.5, 8.41, 1.94], [10.64, 9.81, 10.28], [4.67, 10.17, 10.3], [1.25, 0.62, 8.93], [4.96, 4.82, 9.17], [6.75, 0.57, 6.75], [2.22, 1.91, 5.15], [7.86, 9.33, 3.95], [0.53, 5.21, 7.47], [2.34, 3.39, 8.71], [9.14, 8.34, 1.34], [6.04, 7.4, 8.75], [2.95, 7.46, 4.69], [9.8, 4.34, 5.38], [9.74, 10.75, 7.6], [10.25, 1.53, 4.55], [0.09, 2.61, 7.24], [8.02, 3.26, 0.37], [7.34, 1.61, 4.3], [7.76, 8.93, 6.86], [7.52, 6.08, 3.08], [4.98, 10.41, 3.42], [2.72, 4.28, 6.07], [5.39, 2.97, 7.46], [1.18, 4.1, 0.34], [10.22, 4.0, 9.38], [4.04, 3.98, 0.53], [1.19, 8.08, 6.77], [2.24, 9.75, 4.08], [8.28, 2.75, 6.91], [1.27, 10.89, 6.51], [10.08, 1.77, 0.01], [3.95, 6.58, 6.91], [7.3, 9.47, 9.34], [0.93, 6.12, 5.08], [9.62, 3.28, 2.48], [2.26, 9.2, 9.26], [6.13, 3.35, 2.37], [10.38, 7.71, 3.42], [5.58, 7.6, 3.88], [7.06, 4.08, 5.06], [4.99, 9.28, 5.72], [4.93, 2.31, 4.9], [0.96, 7.95, 0.8], [6.57, 5.67, 0.49], [2.42, 6.08, 8.8], [4.1, 7.6, 10.33], [9.42, 5.71, 1.04], [6.51, 8.28, 1.02], [0.19, 10.48, 2.58], [2.26, 4.03, 3.01], [8.37, 7.18, 10.18], [5.9, 2.44, 10.34], [9.09, 0.02, 1.36], [3.68, 1.13, 8.22], [3.18, 1.74, 10.72], [8.63, 5.53, 7.74], [2.04, 10.42, 0.54], [9.93, 8.21, 8.53], [6.63, 0.82, 1.41], [4.65, 4.91, 4.27], [3.79, 2.08, 2.64], [10.53, 9.71, 4.84], [6.85, 6.76, 5.93], [7.89, 0.96, 9.4], [0.22, 6.4, 9.97], [1.17, 1.71, 1.61]], "Ta": [[7.96, 10.65, 7.92], [4.3, 6.44, 8.72], [3.94, 8.8, 3.73], [9.7, 4.02, 7.19]], "Ti": [[6.33, 5.65, 4.5], [2.52, 8.58, 0.39]]}}, "density": {"method": "The volume that VASP's r²SCAN+rVV10 gave after the learned potential's quench.", "known_error": "It was 4% from the measured density (root mean square) in 45 oxide glasses and dense films.", "g_per_cm3": 6.12}, "thermal_conductivity": {"method": "Calculated by the harmonic theory of Allen and Feldman, in r²SCAN+rVV10 without spin, by our plane-wave PAW DFT code. That relaxed the cell's atoms again at its volume, to 0.003 eV/Å, and found its force constants by perturbation theory, at 500 eV and Γ. They were interpolated to 4×4×4 wavevectors, with the long-ranged forces of the Born charges. A mode's diffusivity sums its couplings to the others by the heat flux, and we gave that sum's delta function a Gaussian's standard deviation of 1.2 meV, which is four spacings of the lower half of the modes. The modes have Bose–Einstein statistics, and the structure is frozen at every temperature. Anharmonicity, the long free paths of sound waves, any electrons' heat and a film's interfaces are left out.", "known_error": "It usually reads low, and it failed its check on films. For about 55 bulk oxide glasses at room temperature, it gave a median 0.8 of the measured value, and 0.65 to 1.1 for eight in ten. About a quarter of those were measured as diffusivities, which we multiplied by our own heat capacities. For 19 oxide and nitride films the median was 0.8 too, but that range was 0.5 to 1.6, and it predicted the changes between one laboratory's films no better than assuming none. In–Zn and In–Ga–Zn oxides read 0.45 to 0.75, and no oxide of Hf or Zr could be checked. Other temperatures are nearly unchecked, and the cold values can be much lower still, as Si₃N₄'s was at 100 K.", "cautions": ["Some of these results are doubtful; see the notes after them."], "at_300_k_w_per_m_k": 0.792, "along_x_y_and_z_at_300_k_w_per_m_k": [0.826, 0.788, 0.763], "by_temperature_w_per_m_k": {"100 K": 0.389, "150 K": 0.538, "200 K": 0.649, "250 K": 0.731, "300 K": 0.792, "400 K": 0.872, "500 K": 0.918, "600 K": 0.946}, "notes_on_the_results": {"cautions": ["In this cell, some interpolated modes away from Γ are imaginary, and are left out."]}}, "dielectric_response": {"method": "Perturbation theory in r²SCAN+rVV10 by our DFT code, on a shifted 2×2×2 mesh, with the ions' part from the harmonic modes at Γ. One soft mode can dominate that part in a cell.", "known_error": "These weren't themselves checked against measurements. In 356 oxide cells both constants were a median 2% above those of a method in VASP, whose static constant erred by about 25% against measured oxides. That one was 1.6 to 1.8 times too high for five of nine films with much La or Zr, and only 0.4 to 0.6 of the four highest measured constants, those of Nb₂O₅, SrTa₂O₆, LaLuO₃ and a bismuth borate.", "electronic_dielectric_constant": 4.57, "static_dielectric_constant": 28.2, "mean_born_charges_e": {"Hf": 5.29, "Nb": 6.25, "O": -2.54, "Ta": 6.31, "Ti": 4.96}}, "run_times": ["r²SCAN+rVV10 relaxation, perturbation theory with a field and Allen–Feldman sums in our DFT code (96 atoms): 546 s on 16 vCPUs (AMD EPYC)."]}